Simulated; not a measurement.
{"formula": "TaNb5Te12", "space_group": "C2/m", "property": "plasma frequency and Fermi velocity", "method": {"name": "r²SCAN+rVV10", "program": "The DFT code and BoltzTraP2 26.3.1", "known_error": "In our tests on 28 metals, its plasma frequencies missed the measured ones by 13% in the median and were mostly too high, most of all in the magnets Fe and FeSn, at 1.7 and 2.6 times the measured."}, "notes": ["BoltzTraP2 interpolated the bands from 935 irreducible k-points. The sums over the Fermi surface are at 300 K, without spin–orbit coupling. The plasma frequency is Drude's, unscreened. All electrons are taken to have one mean free path λ, which isn't calculated. Correlations that make electrons heavier are left out.", "These are the figures of the magnetic order that is given, and can change much with that order."], "caution": "The crystal's structure or ground state is in some doubt; see the notes after the results.", "values": {"plasma_frequency_eV": 3.24, "rms_fermi_velocity_1e5_m_per_s": 4.49, "resistivity_times_mean_free_path_1e-16_ohm_m2": 22.0, "lowest_plasma_frequency_eV": 0.79, "highest_plasma_frequency_eV": 3.95, "resistivity_times_mean_free_path_along_best_axis_1e-16_ohm_m2": 15.1, "resistivity_times_mean_free_path_along_worst_axis_1e-16_ohm_m2": 233, "spin_polarisation_of_current_percent": 3}, "structure": {"cell": {"a": 6.393, "b": 11.056, "c": 14.142, "beta": 98.7}, "sites": [["Ta", "2a", 0, 0, 0], ["Nb", "2d", 0, 0.5, 0.5], ["Nb", "4g", 0, 0.3333, 0], ["Nb", "4h", 0, 0.1666, 0.5], ["Te", "4i", 0.2104, 0, 0.6302], ["Te", "4i", 0.3751, 0, 0.1297], ["Te", "8j", 0.1226, 0.1659, 0.8702], ["Te", "8j", 0.2104, 0.3333, 0.6302]], "relaxed_in": "r²SCAN+rVV10", "starting_structure": "a calculated one from the Alexandria database"}, "ground_state": {"method": "r²SCAN+rVV10", "program": "dft", "energy_above_hull_meV_per_atom": 36, "magnetic_order": "ferrimagnetic", "kind_of_order_is_decided_in_this_method": false}, "notes_on_the_results": {"notes": ["The plasma frequency is 3.95 eV along b, 3.92 along a and 0.79 normal to the ab plane, with a root mean square of 3.24.", "The resistivity times λ is 15.1 × 10⁻¹⁶ Ω m² along b, 15.2 along a and 233 normal to the ab plane, with a harmonic mean of 22.0.", "The mean plasma frequency is 2.26 eV for the spin of the positive moments and 2.32 eV for the spin of the negative moments, which add in squares. In these sums the two spins have 0.28 and 0.27 states per eV and atom, with root-mean-square velocities of 4.38 and 4.61 × 10⁵ m/s. With one relaxation time, the current's spin polarisation is 3%, in favour of the spin of the negative moments.", "The remaining notes are on the crystal's structure and ground state.", "The magnetic order is undecided, since the lowest states are too close to rank with confidence. DFT often gives a metal weak moments that the real one lacks, so this one's may not be real."]}, "run_times": {"this_property": ["r²SCAN+rVV10 single point with band energies, 8 runs (18 atoms, 192 k-points, spin-polarised): from 2.0 min (bands at 55 k-points) to 7.1 min (bands at 468 k-points) on 16 vCPUs, summing to 31 min.", "BoltzTraP2, band interpolation and Boltzmann transport, 4 runs (18 atoms, 20 bands): from 4 s (55 irreducible k-points) to 10 s (935 irreducible k-points) on 4 vCPUs (AMD EPYC), summing to 27 s.", "Together these used 8.3 vCPU-hours."]}}